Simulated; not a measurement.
{"formula": "K4I2O9", "space_group": "P6_3/mmc", "property": "Raman spectrum", "method": {"name": "harmonic modes at Γ, from force constants, Born charges and Raman tensors by perturbation theory in r²SCAN, with Placzek's formula for a powder's areas at 532 nm and 300 K, off resonance", "program": "The DFT code, with our own scripts for the modes, their symmetries and their areas", "known_error": "In our tests on 40 insulators, half of 110 measured Raman lines were met within 1.4%, and nine in ten within 7%; none of those crystals had an imaginary mode at Γ."}, "notes": ["Strongest means of largest area. Widths aren't calculated, and a narrow line may stand taller.", "A mode whose frequency is imaginary or zero has no Raman strength.", "Only a few kinds of bond are examined in naming a mode's motion, so it may also stretch others.", "A negative frequency is an imaginary one.", "The values leave out spin–orbit coupling.", "The remaining notes are on the crystal's structure and ground state.", "The gap in r²SCAN is typically 20 to 30% too narrow, by our tests."], "caution": "Some of these results are doubtful; see the notes after them.", "values": {"lines_allowed_by_symmetry": 19, "strongest_line_cm-1": null, "strongest_line_percent_of_area": null, "strongest_line_efficiency_1e-9_per_cm_per_sr": null, "total_efficiency_1e-9_per_cm_per_sr": null, "lines": [{"frequency_cm-1": -23, "symmetry": "E1g", "area_percent_of_strongest": null, "kinetic_energy_and_motion": "O 65%, I 31%; turns I₂O₉ groups"}, {"frequency_cm-1": 43, "symmetry": "E2g", "area_percent_of_strongest": null, "kinetic_energy_and_motion": "I 47%, O 29%, K 24%; shifts I₂O₉ groups"}, {"frequency_cm-1": 62, "symmetry": "A1g", "area_percent_of_strongest": null, "kinetic_energy_and_motion": "K 99%"}, {"frequency_cm-1": 95, "symmetry": "E1g", "area_percent_of_strongest": null, "kinetic_energy_and_motion": "K 94%"}, {"frequency_cm-1": 100, "symmetry": "E2g", "area_percent_of_strongest": null, "kinetic_energy_and_motion": "K 82%"}, {"frequency_cm-1": 118, "symmetry": "E2g", "area_percent_of_strongest": null, "kinetic_energy_and_motion": "K 92%"}, {"frequency_cm-1": 176, "symmetry": "E2g", "area_percent_of_strongest": null, "kinetic_energy_and_motion": "O 96%; bends I₂O₉ groups"}, {"frequency_cm-1": 185, "symmetry": "E1g", "area_percent_of_strongest": null, "kinetic_energy_and_motion": "I 54%, O 44%; bends I₂O₉ groups"}, {"frequency_cm-1": 262, "symmetry": "A1g", "area_percent_of_strongest": null, "kinetic_energy_and_motion": "I 57%, O 43%; bends I₂O₉ groups"}, {"frequency_cm-1": 313, "symmetry": "E1g", "area_percent_of_strongest": null, "kinetic_energy_and_motion": "O 99%; bends I₂O₉ groups"}, {"frequency_cm-1": 331, "symmetry": "E2g", "area_percent_of_strongest": null, "kinetic_energy_and_motion": "O 96%; bends I₂O₉ groups"}, {"frequency_cm-1": 424, "symmetry": "A1g", "area_percent_of_strongest": null, "kinetic_energy_and_motion": "O 66%, I 33%; bends I₂O₉ groups"}, {"frequency_cm-1": 440, "symmetry": "E2g", "area_percent_of_strongest": null, "kinetic_energy_and_motion": "O 85%; bends I₂O₉ groups"}, {"frequency_cm-1": 448, "symmetry": "E1g", "area_percent_of_strongest": null, "kinetic_energy_and_motion": "O 97%; stretches I–O antisymmetrically"}, {"frequency_cm-1": 555, "symmetry": "E2g", "area_percent_of_strongest": null, "kinetic_energy_and_motion": "O 92%; stretches I–O"}, {"frequency_cm-1": 648, "symmetry": "A1g", "area_percent_of_strongest": null, "kinetic_energy_and_motion": "O 100%; stretches I–O symmetrically"}, {"frequency_cm-1": 794, "symmetry": "E1g", "area_percent_of_strongest": null, "kinetic_energy_and_motion": "O 89%; stretches I–O antisymmetrically"}, {"frequency_cm-1": 795, "symmetry": "E2g", "area_percent_of_strongest": null, "kinetic_energy_and_motion": "O 88%; stretches I–O antisymmetrically"}, {"frequency_cm-1": 822, "symmetry": "A1g", "area_percent_of_strongest": null, "kinetic_energy_and_motion": "O 91%; stretches I–O symmetrically"}], "optical_modes_by_where_symmetry_allows_them": {"Raman": "5A1g + 6E1g + 8E2g", "infrared": "6A2u + 8E1u", "neither Raman nor infrared": "A1u + 2A2g + 6B1g + 2B1u + B2g + 6B2u + 7E2u"}, "mean_electronic_permittivity": 2.59}, "structure": {"cell": {"a": 6.102, "c": 15.942}, "sites": [["K", "2a", 0, 0, 0], ["K", "2b", 0, 0, 0.25], ["K", "4f", "1/3", "2/3", 0.1104], ["I", "4f", "1/3", "2/3", 0.6595], ["O", "6h", 0.5315, 0.063, 0.25], ["O", "12k", 0.1828, 0.3656, 0.6066]], "relaxed_in": "r²SCAN", "starting_structure": "a measured one from the Crystallography Open Database"}, "ground_state": {"method": "r²SCAN", "program": "dft", "energy_above_hull_meV_per_atom": 0, "magnetic_order": "none"}, "notes_on_the_results": {"notes": ["Its lines under 50 cm⁻¹ aren't counted among the strongest, in the shares or in the efficiencies. They lie close to the laser's own line, and their areas go nearly as the inverse square of an unsure frequency. As calculated, and in percent of the strongest line above 50 cm⁻¹, the area is under 1 at 43 cm⁻¹.", "By the unsettled areas, the line of largest area above 50 cm⁻¹, at 822 cm⁻¹ and of symmetry A1g, has an efficiency of 148 × 10⁻⁹ per cm and steradian, and 30% of the area of all the lines above 50 cm⁻¹. Together, they have 489 × 10⁻⁹ per cm and steradian.", "No strongest line or area counts as a value, since the structure is unstable as calculated.", "In the vibration at 822 cm⁻¹, with the largest move of an atom taken as 0.1 Å, the first-order changes of length include −0.01 to +0.11 Å for I–O (1.80 to 2.03 Å long, and changing most at 1.80) and −0.10 to 0.00 Å for K–O (2.57 to 3.07 Å long, and changing most at 2.57).", "For the three strongest lines above 50 cm⁻¹ by the unsettled areas, the sites with at least 15% of the kinetic energy are: O2 (91%) in the A1g line at 822 cm⁻¹; I (57%) and O2 (43%) in the A1g line at 262 cm⁻¹; K3 (99%) in the A1g line at 62 cm⁻¹. An element's sites are numbered in the structure's order.", "With a least direct gap of only 2.83 eV in r²SCAN, the Raman strengths are rough, and in our test a gap of 1.2 eV gave ZnO the wrong strongest line. They grow fast as a gap narrows, so any error in the gap shows in them, and a laser of 2.33 eV that is near the real gap, or above it, gives other strengths, by resonance.", "An imaginary frequency means that in r²SCAN the crystal would distort along that vibration. Moving the atoms along the vibration at 57i cm⁻¹ would lower the space group to P6_3/m.", "An imaginary mode, A2g at 57i cm⁻¹, isn't Raman-active, and so isn't among the lines.", "Its harmonic spectrum, by frozen waves, has a mode of 57i cm⁻¹ at Γ, so the crystal may distort at 0 K, and all of this is for the undistorted structure."]}, "run_times": {"this_property": ["r²SCAN DFPT Γ-point phonons, permittivity and Born charges with their ground state (30 atoms, 50 k-points, further k-points of its own for the field's response): 2.4 min on 16 vCPUs (AMD EPYC).", "r²SCAN DFPT Raman tensors and χ⁽²⁾ with their ground state (30 atoms, 32 k-points, further k-points of its own for the field's response): 2.2 min on 16 vCPUs (Intel Xeon).", "Together these used 73 vCPU-minutes."]}}